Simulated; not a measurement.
{"material": "amorphous SiO₂/largely crystalline HfO₂ with an oxide layer of 75% Tm and 25% C", "family": "dipole layers between amorphous silica and largely crystalline hafnia", "design": {"dopant": "Tm", "codopant": "C", "share": 25}, "added_cations_1e14_per_cm2": {"C": 1.81, "Tm": 5.44}, "method": "Learned potentials made this structure. NEP89 quenched the two films, and PET-MAD relaxed them, and then, with every mass set to 25 u, melted the middle of the stack at 5000 K, held it at 3200 K for 4.5 ps, cooled it to 1400 K in 9 ps and then to 100 K, and relaxed it. r²SCAN in our DFT code at 500 eV (PAW, Γ point, dipole correction) then relaxed it for up to 12 steps, towards 0.12 eV/Å. Atoms tagged 0 stayed where the potentials put them, and those tagged 2 moved as one body. The undoped stacks' and crystalline oxides' values were calculated beforehand in our DFT code, with the same PAW files. A threshold shift is the vacuum step of a blank, which is the same stack with a layer of HfO₂, less this stack's. The learned potential is poor for open 4f shells, so it melted Lu in place of Tm, and only the DFT relaxation tells the two apart. There Tm is trivalent, with its 4f electrons held in the core, so their levels are left out of the gap. In trials with C alone, no chain of bonds joined the silica to the hafnia in 12 of 16 cells. The shift of such a cell is that of two separate faces with the oxide between them, and not of a bonded gate stack. About half of the carbon was free CO₂.", "check_against_measurements": "This method missed its check: for six elements, differences between mean shifts were 0.32 V off, where 0.25 was allowed and predicting no change gives 0.44. That supports a large change's direction, and not its size. The other quantities are unchecked. No measured shift was compared for C. No measured shift was compared for Tm.", "limits": "There is no silicon channel, gate metal or fixed charge, and the layer was put at the interface by hand. The potentials have no explicit long-range electrostatics. PET-MAD's energies favour large dipoles more than r²SCAN's do, so it probably exaggerates differences between layers. The slab's free faces can set its gap. The melt's height is fixed by an assumed volume for each oxide, which the added thickness mostly repeats.", "note": "This is one small glass. Its step scatters from glass to glass by 0.6 to 1.2 V, depending on the layer, so only the mean of many is a prediction. A state's shares are as our DFT code divides it among the atoms, and another division would give other shares.", "caution": "Some of these results are doubtful; see the notes after them.", "zero_of_the_shifts": "The blank only adds HfO₂ to HfO₂, which should shift nothing, yet its vacuum step lies 0.26 ± 0.05 V from that of the stack with no layer, for an unknown cause. So the zero of these shifts is unsure by about that much, and those from the blank were mostly more negative than the measured ones.", "threshold_shift_of_all_cells_V": {"mean": -0.318, "standard_error": 0.092, "cells": 124, "mean_from_the_stack_with_no_layer": -0.047}, "r2SCAN": {"vacuum_step_hafnia_less_silica_eV": -1.853, "slab_gap_eV": 3.91, "highest_filled_state_shares": {"O": 0.96, "Si": 0.0, "Hf": 0.04, "C": 0.0, "Tm": 0.0}, "lowest_empty_state_shares": {"O": 0.4, "Si": 0.0, "Hf": 0.6, "C": 0.0, "Tm": 0.0}, "threshold_shift_V": 0.391, "largest_force_left_eV_per_angstrom": 0.184, "dopants": {"C": {"effective_coordination_number": 2.47, "oxygen_bond_angstrom": 1.223, "share_of_its_oxygens_on_Si": 0.0, "share_of_its_oxygens_on_Hf": 0.0}, "Tm": {"effective_coordination_number": 4.82, "oxygen_bond_angstrom": 2.186, "share_of_its_oxygens_on_Si": 0.35, "share_of_its_oxygens_on_Hf": 0.52}}, "Si_O_Si_bridges": 43, "oxygens_on_one_Si": 10, "O_O_bonds": 0}, "structure_from_the_learned_potentials": {"cell_angstrom": [10.5, 10.5, 29.0], "elements": "O Si O O O O O O O O O O O Si Si Si O O Si Si O O O O Si Si O Si Si O Si O Si O O O O Si O Si Si O O O Si O O O O O Si O O O O O O O Si O Si O Si O O Si Si Si Si O O O Hf O O Hf Hf O O O O O O O O O O O O Hf O O O Hf O Hf O O O O O O Hf O Hf O O Hf Hf Hf O O Hf O O O Hf Hf O O O O Hf O Hf Hf O Hf O Hf O Hf O O Hf Hf O O O Hf O O O Hf C O Tm O O O O O Tm Tm Tm Tm O O O O O O C O Tm", "tags": "011001110001000011001101111100011001001110000010100101100001111000110011111211222221112122211112112122211122112122221122112121221122211222111212111111111111111111111", "positions_angstrom": [[9.02, 7.674, 5.885], [8.24, 8.507, 12.11], [3.422, 6.123, 10.607], [6.569, 7.898, 8.495], [5.704, 0.952, 7.537], [2.703, 8.52, 12.401], [7.588, 7.178, 12.745], [2.421, 1.86, 9.291], [7.184, 9.766, 5.947], [5.627, 4.313, 5.319], [6.888, 3.154, 7.204], [1.204, 3.544, 11.179], [9.786, 10.264, 5.845], [10.114, 6.482, 6.223], [3.222, 9.884, 6.165], [6.782, 3.162, 5.575], [9.618, 8.978, 12.785], [0.27, 7.644, 16.968], [4.653, 4.762, 6.585], [9.652, 3.538, 5.86], [5.87, 6.358, 10.288], [0.895, 6.111, 10.408], [3.261, 10.345, 7.717], [5.782, 2.851, 9.557], [4.822, 5.818, 11.357], [2.227, 6.002, 9.489], [2.22, 9.837, 10.025], [6.173, 7.815, 17.698], [9.175, 4.836, 8.481], [6.327, 1.685, 5.085], [5.993, 0.391, 6.013], [6.807, 10.242, 9.791], [2.981, 9.914, 11.48], [0.166, 2.249, 5.718], [3.303, 5.57, 6.16], [9.946, 5.044, 12.462], [5.41, 5.811, 7.55], [2.508, 6.942, 6.577], [4.584, 9.992, 11.256], [5.262, 2.901, 11.087], [7.642, 8.942, 9.18], [2.224, 7.022, 8.17], [3.272, 8.268, 6.085], [9.987, 6.098, 7.815], [8.67, 9.215, 6.376], [1.891, 0.118, 5.544], [8.406, 8.334, 10.473], [4.352, 3.371, 7.421], [5.999, 1.602, 11.728], [10.084, 5.055, 5.413], [0.534, 0.724, 6.247], [9.629, 4.304, 9.911], [1.067, 7.062, 5.866], [2.218, 0.475, 12.384], [5.493, 4.369, 11.77], [8.748, 9.251, 7.997], [8.274, 3.358, 5.004], [9.363, 3.619, 7.443], [5.638, 2.512, 8.01], [3.658, 2.899, 11.139], [6.135, 0.013, 11.266], [4.603, 6.595, 12.807], [0.144, 4.791, 11.069], [4.597, 10.316, 5.445], [0.81, 0.624, 7.877], [6.348, 6.304, 8.75], [2.398, 3.189, 10.162], [3.48, 7.625, 13.54], [2.168, 0.381, 8.767], [7.698, 5.417, 8.745], [7.065, 9.711, 12.315], [2.421, 4.427, 9.073], [5.372, 4.611, 16.517], [9.666, 6.114, 18.998], [1.911, 9.843, 18.382], [1.954, 0.823, 23.564], [2.208, 7.631, 19.304], [5.528, 9.347, 17.529], [3.702, 7.222, 23.996], [3.702, 10.029, 23.936], [7.201, 10.031, 23.944], [7.204, 1.972, 23.994], [3.703, 4.78, 23.941], [7.281, 8.986, 20.418], [6.967, 3.535, 20.36], [6.726, 0.918, 19.539], [8.943, 4.826, 21.988], [8.91, 2.369, 18.964], [8.952, 7.547, 22.18], [8.952, 0.825, 23.566], [5.451, 10.074, 21.982], [0.151, 3.898, 20.387], [2.937, 7.601, 17.358], [5.433, 9.762, 19.743], [6.498, 4.772, 14.863], [1.953, 6.074, 23.568], [1.656, 9.857, 15.475], [3.363, 6.212, 20.148], [8.942, 10.075, 21.982], [3.485, 4.808, 16.119], [7.201, 4.782, 23.95], [5.452, 4.826, 21.987], [5.454, 0.824, 23.568], [5.904, 2.659, 17.284], [5.419, 5.792, 20.147], [4.218, 0.914, 19.575], [3.703, 1.97, 23.994], [0.204, 3.41, 22.468], [9.271, 6.291, 16.948], [5.444, 2.567, 19.322], [1.95, 4.822, 21.986], [0.078, 5.22, 15.774], [3.705, 8.66, 22.465], [1.954, 2.295, 22.176], [5.453, 7.547, 22.183], [1.95, 10.07, 21.981], [1.919, 6.061, 16.3], [8.767, 4.428, 19.699], [0.201, 10.029, 23.934], [0.204, 7.222, 23.994], [9.223, 9.713, 18.732], [0.345, 8.135, 20.277], [0.204, 8.659, 22.464], [3.708, 1.973, 14.79], [7.203, 3.415, 22.471], [2.046, 4.278, 19.759], [7.204, 7.223, 23.996], [3.704, 3.411, 22.468], [0.227, 0.879, 20.402], [8.831, 0.631, 20.02], [0.205, 1.97, 23.993], [8.952, 6.076, 23.571], [5.455, 2.297, 22.182], [3.554, 8.928, 20.304], [2.095, 0.679, 19.871], [5.454, 6.075, 23.572], [8.953, 2.299, 22.18], [0.202, 4.78, 23.939], [2.372, 6.953, 14.491], [8.842, 7.782, 19.731], [3.924, 3.558, 20.404], [1.953, 7.544, 22.178], [8.331, 6.647, 15.264], [7.202, 8.664, 22.468], [9.544, 1.612, 15.009], [1.672, 5.611, 18.337], [6.373, 6.887, 14.389], [8.249, 4.522, 17.571], [2.042, 2.443, 18.976], [8.904, 2.756, 15.028], [5.712, 6.746, 16.575], [7.804, 7.695, 17.83], [0.224, 9.719, 17.101], [8.023, 2.491, 17.104], [8.978, 4.891, 14.222], [3.527, 9.266, 16.304], [1.858, 3.2, 14.129], [4.501, 8.437, 14.534], [10.184, 1.225, 14.026], [5.489, 7.586, 19.157], [5.32, 4.695, 18.553], [7.46, 6.164, 20.198], [2.782, 2.588, 14.444], [9.427, 0.91, 16.118], [0.81, 9.924, 13.506]]}, "structure_after_r2SCAN": {"cell_angstrom": [10.5, 10.5, 29.0], "elements": "O Si O O O O O O O O O O O Si Si Si O O Si Si O O O O Si Si O Si Si O Si O Si O O O O Si O Si Si O O O Si O O O O O Si O O O O O O O Si O Si O Si O O Si Si Si Si O O O Hf O O Hf Hf O O O O O O O O O O O O Hf O O O Hf O Hf O O O O O O Hf O Hf O O Hf Hf Hf O O Hf O O O Hf Hf O O O O Hf O Hf Hf O Hf O Hf O Hf O O Hf Hf O O O Hf O O O Hf C O Tm O O O O O Tm Tm Tm Tm O O O O O O C O Tm", "tags": "011001110001000011001101111100011001001110000010100101100001111000110011111211222221112122211112112122211122112122221122112121221122211222111212111111111111111111111", "positions_angstrom": [[9.02, 7.674, 5.885], [8.28, 8.475, 12.023], [3.448, 6.085, 10.596], [6.569, 7.898, 8.495], [5.704, 0.952, 7.537], [2.69, 8.539, 12.172], [7.772, 7.08, 12.681], [2.488, 1.853, 9.272], [7.184, 9.766, 5.947], [5.627, 4.313, 5.319], [6.888, 3.154, 7.204], [1.221, 3.526, 11.153], [9.786, 10.264, 5.845], [10.114, 6.482, 6.223], [3.222, 9.884, 6.165], [6.782, 3.162, 5.575], [9.579, 9.121, 12.686], [0.188, 8.153, 16.982], [4.653, 4.762, 6.585], [9.652, 3.538, 5.86], [5.89, 6.357, 10.295], [0.921, 6.106, 10.375], [3.261, 10.345, 7.717], [5.802, 2.838, 9.562], [4.842, 5.823, 11.366], [2.254, 5.99, 9.475], [2.141, 9.845, 9.999], [6.064, 8.339, 17.526], [9.175, 4.836, 8.481], [6.327, 1.685, 5.085], [5.993, 0.391, 6.013], [6.878, 10.252, 9.803], [2.988, 9.952, 11.391], [0.166, 2.249, 5.718], [3.303, 5.57, 6.16], [10.034, 5.109, 12.437], [5.41, 5.811, 7.55], [2.508, 6.942, 6.577], [4.581, 10.016, 11.104], [5.288, 2.897, 11.095], [7.648, 8.936, 9.156], [2.224, 7.022, 8.17], [3.272, 8.268, 6.085], [9.987, 6.098, 7.815], [8.67, 9.215, 6.376], [1.891, 0.118, 5.544], [8.426, 8.286, 10.415], [4.352, 3.371, 7.421], [6.015, 1.569, 11.738], [10.084, 5.055, 5.413], [0.534, 0.724, 6.247], [9.636, 4.303, 9.909], [1.067, 7.062, 5.866], [2.325, 0.57, 12.305], [5.51, 4.371, 11.794], [8.748, 9.251, 7.997], [8.274, 3.358, 5.004], [9.363, 3.619, 7.443], [5.638, 2.512, 8.01], [3.687, 2.915, 11.126], [6.126, -0.015, 11.236], [4.626, 6.726, 12.754], [0.18, 4.793, 11.042], [4.597, 10.316, 5.445], [0.81, 0.624, 7.877], [6.348, 6.304, 8.75], [2.426, 3.182, 10.145], [3.434, 7.772, 13.379], [2.168, 0.381, 8.767], [7.698, 5.417, 8.745], [6.948, 9.523, 12.291], [2.441, 4.416, 9.052], [5.317, 5.12, 16.385], [9.552, 6.63, 18.874], [1.837, 10.368, 18.117], [1.838, 1.36, 23.375], [2.058, 8.14, 19.048], [5.419, 9.855, 17.303], [3.587, 7.759, 23.807], [3.587, 10.566, 23.748], [7.086, 10.568, 23.755], [7.089, 2.509, 23.806], [3.588, 5.317, 23.753], [7.153, 9.517, 20.241], [6.866, 4.039, 20.186], [6.615, 1.441, 19.326], [8.828, 5.363, 21.799], [8.817, 2.897, 18.766], [8.837, 8.084, 21.992], [8.837, 1.362, 23.378], [5.336, 10.611, 21.794], [0.034, 4.404, 20.21], [2.839, 8.035, 17.125], [5.32, 10.299, 19.555], [6.487, 5.308, 14.752], [1.838, 6.611, 23.38], [1.476, 10.229, 15.243], [3.232, 6.768, 19.942], [8.827, 10.612, 21.793], [3.412, 5.164, 16.021], [7.086, 5.319, 23.761], [5.337, 5.363, 21.798], [5.339, 1.362, 23.379], [5.823, 3.184, 17.105], [5.274, 6.343, 19.974], [4.116, 1.464, 19.442], [3.588, 2.507, 23.805], [0.089, 3.948, 22.28], [9.198, 6.798, 16.806], [5.348, 3.095, 19.148], [1.835, 5.359, 21.797], [-0.03, 5.732, 15.63], [3.59, 9.197, 22.276], [1.839, 2.832, 21.988], [5.338, 8.084, 21.994], [1.835, 10.608, 21.792], [1.855, 6.425, 16.165], [8.651, 4.955, 19.524], [0.086, 10.566, 23.745], [0.089, 7.759, 23.805], [9.092, 10.267, 18.548], [0.234, 8.695, 20.089], [0.088, 9.196, 22.275], [3.755, 1.568, 15.344], [7.088, 3.952, 22.282], [1.929, 4.757, 19.593], [7.089, 7.76, 23.808], [3.589, 3.948, 22.279], [0.142, 1.391, 20.208], [8.742, 1.179, 19.838], [0.09, 2.508, 23.804], [8.836, 6.613, 23.383], [5.34, 2.834, 21.993], [3.402, 9.489, 20.085], [2.01, 1.14, 19.667], [5.339, 6.612, 23.383], [8.838, 2.836, 21.991], [0.087, 5.317, 23.75], [2.316, 7.144, 14.32], [8.718, 8.314, 19.554], [3.831, 4.108, 20.221], [1.838, 8.082, 21.99], [8.264, 7.323, 15.179], [7.087, 9.201, 22.279], [9.389, 2.105, 14.751], [1.538, 6.07, 18.18], [6.332, 7.426, 14.263], [8.129, 5.056, 17.397], [1.958, 2.934, 18.796], [8.803, 3.267, 14.792], [5.614, 7.258, 16.408], [7.686, 8.216, 17.688], [0.085, 10.226, 16.924], [7.947, 3.016, 16.893], [8.8, 5.49, 13.996], [3.417, 9.72, 16.05], [2.037, 2.868, 14.474], [4.379, 8.738, 14.307], [9.923, 1.644, 13.723], [5.358, 8.128, 18.974], [5.238, 5.228, 18.392], [7.324, 6.69, 20.022], [2.88, 2.213, 14.896], [9.341, 1.429, 15.884], [0.638, 10.37, 13.317]]}, "notes_on_the_results": {"known_limit": "Where our DFT code holds a lanthanide's 4f shell in the core, it uses pslibrary's PAW files with an added f projector. That projector was set by agreement with VASP, so a repeat in VASP isn't wholly independent. "}, "run_times": ["melt and quench of 2 cells with the learned potential PET-MAD, 64 runs (165 atoms): 2,733 to 6,020 s each on 4 vCPUs (AMD EPYC).", "r²SCAN relaxation in our DFT code, 126 runs (165 atoms): 150 to 1,183 s each on 16 vCPUs (AMD EPYC, Intel Xeon).", "HSE06 single point in our DFT code, 4 runs (165 atoms): 540 to 1,807 s each on 16 vCPUs (AMD EPYC, Intel Xeon)."]}